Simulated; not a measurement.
{"formula": "MgAg2Ga6", "space_group": "P6/mmm", "property": "optical response and colour of a metal", "method": {"name": "r²SCAN", "program": "dft", "known_error": "In our tests on 21 metals, its reflectance near 633 nm missed the measured one by 4 percentage points in the median, but by 19 to 28 in copper, TiN and AuAl₂, and in an earlier test by 38 in VN."}, "notes": ["The spectrum is that of independent particles, without local fields or spin–orbit coupling. The free electrons' damping isn't calculated, but taken as 0.1 eV. The transitions between bands are smeared by 0.1 eV, and their lifetimes, which would smooth peaks and dips, are left out.", "A reflectance is a flat surface's at normal incidence, and the colour is that of its mirror reflection in daylight. They and ε are means over polarisations. The film is free-standing and has that mean ε, and the sunlight is AM1.5G. The sphere is far smaller than the wavelength, and a value for a range is a mean over photon energy.", "r²SCAN puts the filled d bands of Ag too high, so any transitions from them begin too low, in a true metal by some tenths of an eV.", "The lowest plasmon is taken as the first energy at which ε₁ rises through zero with an ε₂ under 2, or under 5 if that zero is sharp. The strongest peak of energy loss can lie far higher. Over 8 eV ε₁ often grazes zero, so the plasmon can be many eV wide, and another zero could have counted. Its energy hasn't been tested against measurement."], "values": {"unscreened_plasma_energy_of_free_electrons_eV": 8.99, "least_unscreened_plasma_energy_over_polarisations_eV": 8.76, "polarisation_of_plasmon_and_onset": "none, as they are those of the mean ε", "lowest_plasmon_eV": 12.82, "interband_onset_eV": null, "reflectance_percent": {"450 nm": 84, "550 nm": 87, "633 nm": 89, "650 nm": 89}, "permittivity_at_633_nm": {"ε1": -40, "ε2": 17}, "interband_ε2": {"0.5 eV": 103, "0.75 eV": 54, "1 eV": 51, "1.25 eV": 59, "1.5 eV": 37, "2 eV": 15, "3 eV": 6.9, "5 eV": 2.8}, "plasmonic_quality_−ε1/ε2_at_633_nm": 2.3, "colour_CIELAB": {"L*": 95, "a*": 0, "b*": 2, "C*": 2}, "sunlight_absorbed_by_an_opaque_piece_percent": 13, "daylight_through_a_10_nm_film_percent": 15, "width_of_hyperbolic_range_eV": 0.0, "absorption_of_a_small_sphere_in_water_um2_per_um3": {"400 to 700 nm": 6.4, "700 to 1350 nm": 1.1}, "mean_interband_ε2_from_800_to_2500_nm": 56}, "structure": {"cell": {"a": 8.015, "c": 2.881}, "sites": [["Mg", "1a", 0, 0, 0], ["Ag", "2c", "1/3", "2/3", 0], ["Ga", "6k", 0.3348, 0, 0.5]], "relaxed_in": "r²SCAN", "starting_structure": "a calculated one from the Alexandria database"}, "ground_state": {"method": "r²SCAN", "program": "dft", "energy_above_hull_meV_per_atom": 135, "magnetic_order": "none"}, "notes_on_the_results": {"notes": ["The free electrons' plasma energy is 8.99 eV (8.8 across c and 9.4 along c). With the transitions between bands, the lowest plasmon lies at 12.82 eV, where the mean ε₁ rises through zero and ε₂, with the free electrons' part, is 0.41.", "The mean ε₂ of the transitions between bands is already over 1 at 0.3 eV, the lowest energy that is looked at, so no onset is given. A clear window, in which it stays under 1 just above the plasmon, is looked for only where the plasmon lies under 5 eV.", "The absorption of a small sphere of it in water has no strong, clear peak between 0.5 and 5 eV, but rises to 121 μm² per μm³ by 5 eV. The sphere's plasmon needs ε₁ near −3.5 and a small ε₂."]}, "run_times": {"this_property": ["r²SCAN single point with independent-particle optics (9 atoms, 540 k-points, 113 bands, k·p interpolation between the k-points): 2.6 min on 4 vCPUs (Intel Xeon)."]}}